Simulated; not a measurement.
{"formula": "Ta3N5", "space_group": "Cmcm", "property": "relaxed structure and ground state", "method": {"name": "r²SCAN", "program": "VASP 6.6.1", "in_general": "The crystal is relaxed with density functional theory in VASP, a plane-wave PAW code, using r²SCAN, a meta-GGA functional, with spin. DFT starts from a learned potential's guess (PET-MAD or PET-OMat) where that lies near the starting structure, and from the starting structure too where the guess goes far. A few collinear magnetic orders are tried wherever a moment survives, and the relaxation keeps the starting symmetry unless such an order lowers it. All this is at 0 K, for perfectly ordered crystals, without zero-point energy, spin–orbit coupling, a Hubbard U or long-range dispersion forces. VASP gives the energies, forces and stresses, and our own optimiser moves the atoms and the cell, with the stress corrected for the finite cutoff."}, "structure": {"cell": {"a": 3.874, "b": 10.263, "c": 10.297}, "sites": [["Ta", "4c", 0, 0.1967, 0.25], ["Ta", "8f", 0, 0.1335, 0.56], ["N", "4c", 0, 0.7631, 0.25], ["N", "8f", 0, 0.047, 0.1187], ["N", "8f", 0, 0.3079, 0.074]], "relaxed_in": "r²SCAN", "starting_structure": "a measured one from the Crystallography Open Database", "before_relaxation": {"space_group": "Cmcm", "cell": {"a": 3.886, "b": 10.212, "c": 10.262}, "sites": [["Ta", "4c", 0, 0.1971, 0.25], ["Ta", "8f", 0, 0.1346, 0.5591], ["N", "4c", 0, 0.7632, 0.25], ["N", "8f", 0, 0.047, 0.1195], ["N", "8f", 0, 0.3086, 0.0738]]}}, "values": {"volume_Å3_per_atom": 12.79, "density_g_per_cm3": 9.94, "formation_energy_eV_per_atom": -1.272, "cohesive_energy_eV_per_atom": 7.22, "band_gap_eV": 1.59, "least_direct_gap_eV": 1.83, "magnetic_order": "none"}, "measured": ["Measured at 16 K: a = 3.886 Å, b = 10.212 Å and c = 10.262 Å (Acta Crystallographica C 47, 2291, 1991; COD 1005006). The relaxed volume is 0.5% larger. In the measured cell, the relaxed fractional coordinates put every atom within 0.02 Å of its measured place."], "notes_on_the_results": {"notes": ["Relaxed Ta₃N₅: space group Cmcm, 16 atoms in the primitive cell, 12.79 Å³ per atom, 9.94 g/cm³", "Neighbours: Ta1 has 6 N (4 at 2.05 and 2 at 2.14 Å) and 6 Ta at 3.26 Å. Ta2 has 6 N at 1.95 to 2.26 Å and 6 Ta (1 at 3.01, 3 at 3.26 and 2 at 3.32 Å). N1 has 4 Ta (2 at 2.05 and 2 at 2.23 Å). N2 has 3 Ta (1 at 1.95, 1 at 2.04 and 1 at 2.05 Å). N3 has 4 Ta (2 at 2.03, 1 at 2.14 and 1 at 2.26 Å).", "Formation energy: −1.272 eV per atom, from bcc Ta (space group Im-3m) and N₂ molecules.", "Magnetism: no moments survive from a start with parallel spins.", "Band gap (r²SCAN): 1.59 eV, indirect, from a point near k = (0.29, 0, 0) to the zone-boundary point k = (0, 1, 0). The least direct gap is 1.83 eV, at a point near k = (0, 0.5, 0). Here k is in the reciprocal axes of the conventional cell."]}, "run_times": {"this_calculation": ["VASP, r²SCAN single point, 2 runs (16 atoms): 3.0 min (24 k-points, spin-polarised, light settings) and 5.0 min (96 k-points) on 4 vCPUs.", "The learned potential PET-OMat, finite-difference Hessian to precondition DFT's relaxation (16 atoms): 5 s on 4 vCPUs (AMD EPYC).", "VASP, r²SCAN relaxation (16 atoms, 24 k-points, 3 steps): 6.5 min on 4 vCPUs (AMD EPYC).", "VASP, r²SCAN single point with band energies (16 atoms, 48 k-points, bands at 112 k-points): 12 min on 4 vCPUs (AMD EPYC).", "Together these used 1.8 vCPU-hours."]}}